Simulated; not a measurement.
{"formula": "Sc6TiSe8", "space_group": "Fm-3m", "property": "electric field gradients and quadrupole couplings", "method": {"name": "r²SCAN", "program": "dft", "known_error": "In our tests on 74 crystals, none a known magnet or with a U, 83 quadrupole couplings lay typically 10% from the measured ones, but small ones can be far off, and in four salts with nearly degenerate d orbitals Fe's Mössbauer splittings were mostly 1.6 to 3 times too large."}, "notes": ["The gradients are those of the magnetic state, whose order, uneven filling of the orbitals or slight distortion can give a site a gradient or an asymmetry that the structure's symmetry forbids.", "The remaining notes are on the crystal's structure and ground state.", "Without a U, r²SCAN can turn an insulating sulfide or selenide with moments into a metal, as r²SCAN did GaV₄S₈ in our tests, though most such metals had no gap in HSE06 either.", "r²SCAN can give a metal moments that are too large, or that the real one lacks, and can choose the wrong order."], "caution": "Some of these results are doubtful; see the notes after them.", "structure": {"cell": {"a": 10.839}, "sites": [["Sc", "24d", 0, 0.25, 0.25], ["Ti", "4a", 0, 0, 0], ["Se", "8c", 0.25, 0.25, 0.25], ["Se", "24e", 0.2497, 0, 0]], "relaxed_in": "r²SCAN", "starting_structure": "a calculated one from the Alexandria database"}, "values": {"sites": null}, "ground_state": {"method": "r²SCAN", "program": "dft", "energy_above_hull_meV_per_atom": 31, "magnetic_order": "antiferromagnetic"}, "notes_on_the_results": {"notes": ["The gradients are for atoms at rest. Vzz is the tensor's principal value of largest size, in 10²¹ V/m², and η its asymmetry. C_Q is the size of eQVzz/h, for ⁴⁵Sc, which has spin 7/2 and Q = −220 mb (Stone, IAEA, INDC(NDS)-0833, 2021). A site's number counts its element's sites in the structure's order. None is given as a value, since a gradient at Sc didn't settle.", "The gradient at Sc didn't settle, since its Vzz of about −0.50 changes by 0.13 on a coarser mesh of k-points.", "Vzz at other sites: Ti −2.01, Se1 +0.02, Se2 −3.02 to −2.90. Vzz at Ti and Se1 is unsure, since it changes much with the k-points.", "At another element's site that isn't called unsure, a coarser mesh of k-points may change the gradient by up to a quarter, or by 0.04 × 10²¹ V/m² where it is small."]}, "run_times": {"this_property": ["r²SCAN single point with electric field gradients, 2 runs (30 atoms, spin-polarised): 50 s (150 k-points) and 51 s (96 k-points) on 16 vCPUs (AMD EPYC)."]}}